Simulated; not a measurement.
{"fragment": "MoO2Br2", "formula": "MoO2Br2", "covered_by": "Al*, 16 in the cell, or 14.3 a nm²", "face": "Mo(110)", "about": "Part of a network of reactions for the thermal atomic layer deposition of Mo on itself. The slab was cut from the crystal at rev-vdW-DF2's lattice (a = 3.149 Å), and is 6.7 Å thick, with its lowest 50% of atoms held. In rev-vdW-DF2's tests of this slab with Cl, CO and an adatom, a finer k-mesh than the energies' moved an energy of adsorption by up to 0.03 eV (1.5%), a wider cell (where the site was the same) by 0.02 eV (0.8%), and more held layers by 0.02 eV (0.9%), where the percentages are of those energies' mean size. ", "method": "Plane-wave PAW DFT in our DFT code. rev-vdW-DF2 made the structures and vibrations, from starts that learned potentials proposed, and r²SCAN+rVV10, optB88-vdW and RPBE are single points on those structures. optB88-vdW is close kin to rev-vdW-DF2, so their agreement shows little. RPBE has no dispersion, so it binds large fragments too weakly, to the slab and to each other. A star marks what is adsorbed. Energies are electronic, with no zero-point energy unless they say so. PET-MAD ran with D3 dispersion. The slab is Mo64, with its lowest 32 atoms held, in a cell of 1.12 nm² by 25 Å, with a dipole correction. Its k-mesh is 2×2 shifted for structures and 3×3 for energies, which are extrapolated from a Gaussian smearing of 0.2 eV. Each energy had a search for lower electronic states. rev-vdW-DF2's also tested for a magnet, and the other methods have spin only where it found one. In a bond or a structure the slab's atoms are marked (s) and the layer's (l), and z is from the slab's highest atom under the layer alone. Atoms count as bonded within 1.22 times the sum of their covalent radii plus 0.1 Å, and hollows of different stacking aren't told apart. Wavenumbers are with the slab held still, so by the reduced mass the stretch of a bond to one of its atoms is too low, by up to about half where that atom is much the lighter. The layer is held still too, so the stretch of a heavy atom's bond to one of its light atoms can be several times too low. The layer serves as the surface. Its atoms stay near their places in the lowest arrangement found in which all touch the slab, and none of the slab's moves by over about 1.8 Å. Each energy is taken against that layer alone. Whatever the equation names is added to the whole layer. Whether such a layer would form, or last at a process's temperature, isn't tested here.", "the_layer_alone_in_rev-vdW-DF2": {"copies_by_their_bonds": {"Al to 3 Mo": 16}, "contacts_of_bonding_length_between_copies": {"Al–Al": 48}}, "known_errors": ["Against 9 binding energies of H, O and small molecules on Ru, Rh and Ir, derived from measurements, the mean absolute error was 0.33 eV (29% of the mean size) in rev-vdW-DF2, 0.49 (43%) in r²SCAN+rVV10, 0.33 (29%) in optB88-vdW and 0.29 (25%) in RPBE. In rev-vdW-DF2, all of them were too strong. RPBE's error is mostly that of NH₃ and two alkanes, which it binds too weakly or not at all. In rev-vdW-DF2, 7 differences between them of over 0.2 eV (0.61 on average) were 25% off, and 100% had the right sign. So rev-vdW-DF2 missed our pass mark (0.2 eV and 25%, with differences under 50% off and 85% right in sign). Trends between faces are barely tested. No measured case had a halogen, a precursor or a large ligand, or was on Mo or a compound.", "In all 26 whole reactions that were checked against tabulated enthalpies (of metal halides, carbonyls and RuO₄), all four methods put the way from the gaseous precursor to the film too far uphill, by a mean 1.6 to 1.9 eV a molecule (47% to 57% of the mean size). Their spread doesn't show this error, and how it's shared among the steps is unknown.", "That check is of clean faces. Among spectators only two values were checked, water's binding among O on Ru and CO's barrier to burning among O on Rh (with 0.44 of a layer, against the measured 0.5), and the mean absolute error was 0.18 eV (20% of the mean size) in rev-vdW-DF2, 0.33 (37%) in r²SCAN+rVV10, 0.18 (21%) in optB88-vdW and 0.27 (30%) in RPBE. These are too few for a pass.", "A lower arrangement may exist. A fragment that is no step's reactant has seldom had such a start.", "Of 161 random states and tops on covered faces, a search twice as long from another seed found one lower by over 0.1 eV for 29 (18%), by 1.12 eV at most, and only a higher one for 25. It found one for 1 of the 2 that had none.", "In 14 random cases with no spin in the narrower cells, VASP's r²SCAN+rVV10 gave the saddles' heights over their two ends within 0.008 eV of this program's on average (1.0% of their mean size), and 0.04 eV at worst."], "search": "The learned potential PET-MAD relaxed 112 starts, and then 96 changes to the lowest. The starts brought the free molecule down onto the layer, and as that could bond its centre to the surface, 72 more were docked. Another learned potential relaxed the lowest again, with more starts. DFT relaxed 5 of the proposed structures.", "reaction": "MoO2Br2(g) → MoO2Br2*", "its_energy_eV": {"covered": {"rev-vdW-DF2": -3.74, "r²SCAN+rVV10": -4.85, "optB88-vdW": -3.94, "RPBE": -2.13, "range": "2.72 eV, 74% of their mean size (1.11 eV without RPBE)", "signs": "agree"}, "clean": {"rev-vdW-DF2": -5.44, "r²SCAN+rVV10": -6.05, "optB88-vdW": -5.37, "RPBE": -3.3}}, "rise_from_the_clean_face_eV": {"rev-vdW-DF2": 1.7, "r²SCAN+rVV10": 1.19, "optB88-vdW": 1.44, "RPBE": 1.16, "range": "0.54 eV, 39% of their mean size (0.51 eV without RPBE)", "signs": "agree"}, "in_rev-vdW-DF2": {"bonded": "Mo to 4 Al; Br to 1 Al (×2); O to 2 Al (×2)", "bonded_on_the_clean_face": "Mo to 4 Mo; Br to 3 Mo; Br to 2 Mo; O to 2 Mo; O to 3 Mo", "bonds_to_the_slab_Å": {"Mo1–Al(l)": [2.51, 2.99, 3.1, 3.24], "Br2–Al(l)": [2.58], "Br3–Al(l)": [2.61], "O4–Al(l)": [1.8, 1.9], "O5–Al(l)": [1.81, 1.9]}, "own_bonds_Å": {"Mo1–Br2": 2.66, "Mo1–Br3": 2.67, "Mo1–O4": 2.05, "Mo1–O5": 2.09}, "bader_charge_e": -3.73, "bader_charges_e": {"Mo1": 0.74, "Br2": -0.67, "Br3": -0.68, "O4": -1.55, "O5": -1.57}, "work_function_eV": {"the_layer_alone": 4.59, "with_it": 4.58}, "moment_of_the_cell_μB": 2.8, "structure_Å": "Mo1 0.00 0.00 4.29; Br2 2.57 0.58 4.69; Br3 -0.63 2.55 4.75; O4 0.40 -1.88 3.58; O5 -1.83 -0.69 3.56; Al(l) -2.24 0.42 2.19; Al(l) 0.49 0.70 1.93; Al(l) -1.14 -2.10 2.51; Al(l) 1.55 -1.92 2.19; Al(l) 3.26 0.53 2.21; Al(l) -0.20 3.27 2.28"}, "doubts": ["Some of these results are doubtful; see the notes after them."], "notes_on_the_results": {"doubts": ["In rev-vdW-DF2 1 of 5 starts of MoO2Br2* didn't stay as they were. The lowest of those became MoOBr2* + O*, 0.04 eV above the given state, which may be short-lived.", "On PET-MAD 20 of 112 starts of MoO2Br2* broke up, so it may split as it lands. Its state is only the lowest that stayed whole.", "On PET-MAD 97 of 112 starts of MoO2Br2* on the clean face broke up, so it may split as it lands. Its state is only the lowest that stayed whole."]}, "run_times": ["a search for a fragment's layers with the learned potential PET-MAD (82 atoms): 610 s on 16 vCPUs (AMD EPYC).", "anneals by molecular dynamics, and relaxations with a learned potential, and not DFT (80 atoms): 119 s on one shared H100.", "relaxations with a learned potential, and not DFT, 2 runs (80 to 85 atoms): 1 to 29 s each on one shared H100.", "rev-vdW-DF2 relaxation of a slab in our DFT code, 8 runs (80 to 85 atoms): 33 to 553 s each on 16 vCPUs (AMD EPYC, Intel Xeon).", "rev-vdW-DF2 single point on a slab in our DFT code, with a search for lower electronic states, 5 runs (80 to 85 atoms): 21 to 380 s each on 16 vCPUs (AMD EPYC).", "a search for a fragment's poses with the learned potential PET-MAD (85 atoms): 1,035 s on 16 vCPUs (Intel Xeon).", "r²SCAN+rVV10 single point on a slab in our DFT code, with a search for lower electronic states, 2 runs (80 to 85 atoms): 193 to 414 s each on 16 vCPUs (AMD EPYC).", "optB88-vdW single point on a slab in our DFT code, with a search for lower electronic states, 2 runs (80 to 85 atoms): 53 to 485 s each on 16 vCPUs (AMD EPYC, Intel Xeon).", "RPBE single point on a slab in our DFT code, with a search for lower electronic states, 2 runs (80 to 85 atoms): 50 to 185 s each on 16 vCPUs (AMD EPYC).", "rev-vdW-DF2 force constants of an adsorbate by finite differences in our DFT code (85 atoms): 1,120 s on 16 vCPUs (AMD EPYC)."]}